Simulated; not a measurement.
{"formula": "Ca2AcUS6", "space_group": "R3", "property": "band gap", "method": {"name": "HSE06, without phonons or spin–orbit coupling", "program": "dft", "known_error": "We have no test on such magnets, and in our tests on four magnetic dioxides of actinides HSE06 missed the measured gap by 0.3 eV on average."}, "notes": ["Whether the gap is direct is judged in the zone of the magnetic cell, which is twice as large as the crystal's primitive cell and folds its bands.", "Spin–orbit coupling, which is left out, splits a partly filled f shell, and may change this gap markedly.", "The remaining notes are on the crystal's structure and ground state.", "A partly filled 5f shell has several states in r²SCAN, and a calculation can end in one that is up to 0.1 eV per atom above the lowest, with another gap and another ranking of the magnetic orders.", "The ground state's moments on uranium are the spins alone, without the orbital moments that spin–orbit coupling brings. The real moments on uranium, and their order, may be quite different, or they may vanish.", "r²SCAN puts the filled 5f levels of uranium too high and the empty ones too low, so the real gap may be much wider than r²SCAN's.", "r²SCAN+rVV10 can choose the wrong magnetic order, or give one to a crystal that really has none."], "caution": "The crystal's structure or ground state is in some doubt; see the notes after the results.", "structure": {"cell": {"a": 7.083, "c": 18.684}, "sites": [["Ca", "3a", 0, 0, 0], ["Ca", "3a", 0, 0, 0.4875], ["Ac", "3a", 0, 0, 0.2061], ["U", "3a", 0, 0, 0.6905], ["S", "9b", 0.0241, 0.73, 0.5992], ["S", "9b", 0.0328, 0.3361, 0.7623]], "relaxed_in": "r²SCAN+rVV10", "starting_structure": "a calculated one from the Alexandria database"}, "values": {"band_gap_eV": 2.76, "gap_type": "indirect, but nearly direct", "least_direct_gap_eV": 2.79, "band_gap_with_spin_orbit_eV": null}, "ground_state": {"method": "r²SCAN+rVV10", "program": "dft", "energy_above_hull_meV_per_atom": 112, "band_gap_eV": 1.47, "band_gap_with_spin_orbit_eV": 1.22, "magnetic_order": "antiferromagnetic", "kind_of_order_is_decided_in_this_method": false}, "notes_on_the_results": {"notes": ["HSE06 with spin–orbit coupling isn't set up here for magnets. The change that the coupling makes in r²SCAN+rVV10 would leave a gap of 2.51 eV, but what it does to this partly filled shell there needn't hold in HSE06.", "The remaining notes are on the crystal's structure and ground state.", "The magnetic order is undecided, since the lowest states are too close to rank with confidence. The spins lie 7.1 Å or more apart and hardly couple, so they would be paramagnetic at all but the lowest temperatures.", "The gap depends on the order: in r²SCAN+rVV10 and on the same k-points, another state, with a net moment of 1.0 μB per formula unit, has a gap that is 0.05 eV narrower."]}, "run_times": {"this_property": ["HSE06 single point with band energies, 2 runs (20 atoms, 16 k-points, bands at 2 k-points, spin-polarised): 7.0 to 8.6 min each on 32 vCPUs (Intel Xeon).", "PBEsol+U single point, 2 runs (20 atoms, 4 k-points, spin-polarised): 31 to 46 s each on 4 vCPUs (Intel Xeon).", "PBEsol+U search for the lowest filling of the orbitals (20 atoms, 4 k-points, spin-polarised, light settings): 28 s on 4 vCPUs (Intel Xeon).", "Together these used 8.4 vCPU-hours."]}}